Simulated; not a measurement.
{"formula": "BaZn2Sn2", "space_group": "I4/mmm", "property": "Mössbauer parameters", "of": {"nucleus": "119Sn"}, "method": {"name": "r²SCAN", "program": "dft", "known_error": "In our tests its isomer shifts missed 27 measured ones by 0.12 mm/s on average, and its splittings were typically a quarter off, and too large for tin(II)."}, "notes": ["The parameters are for atoms at rest. Velocities are for the γ ray of 23.87 keV. The splitting has the sign of eQVzz, for the excited level's tabulated quadrupole moment Q of −132 mb (Stone, IAEA, INDC(NDS)-0833, 2021).", "The isomer shift is against CaSnO₃ or SnO₂, from the density at the nucleus by a straight line that is fitted to the measured shifts of 27 sites. How well it ranks similar crystals hasn't been tested.", "Spin–orbit coupling is left out, which can move the gradients at and beside Sn. In our tests it moved some heavy elements' by next to nothing, and Bi's in Bi₂Se₃ by over half."], "caution": "The crystal's structure or ground state is in some doubt; see the notes after the results.", "structure": {"cell": {"a": 4.813, "c": 11.223}, "sites": [["Ba", "2a", 0, 0, 0], ["Zn", "4d", 0, 0.5, 0.25], ["Sn", "4e", 0, 0, 0.371]], "relaxed_in": "r²SCAN", "starting_structure": "a calculated one from the Open Quantum Materials Database"}, "values": {"sites": {"Sn": {"isomer_shift_mm_per_s": 1.9, "quadrupole_splitting_mm_per_s": -0.88, "Vzz_1e21_V_per_m2": 10.6, "asymmetry": 0, "Vzz_axis": "along c (towards a neighbouring Sn)"}}}, "ground_state": {"method": "r²SCAN", "program": "dft", "energy_above_hull_meV_per_atom": 19, "magnetic_order": "none"}, "notes_on_the_results": {"notes": ["By Löwdin's projections, Sn's valence shell holds 1.52 s and 3.40 p electrons, of which the p orbital along the axis of Vzz holds 0.97 electrons, and the two across it 1.22 each on average. These counts move charge from anions to cations, so they compare only between sites with like neighbours, and to about 0.03 electron. In our tests such counts followed large changes of a gradient, but not always those of about 10%. In a few test crystals an s electron was worth about +3.6 mm/s of shift, and a p electron −0.4.", "The remaining notes are on the crystal's structure and ground state.", "The crystal lies 19 meV per atom above another structure of this formula, a measured one (COD 7222661) in space group P4/nmm."]}, "run_times": {"this_property": ["r²SCAN single point with electric field gradients, 2 runs (5 atoms): 33 s (1,600 k-points) and 39 s (3,200 k-points) on 4 vCPUs (Intel Xeon).", "r²SCAN single point (5 atoms, 800 k-points): 17 s on 4 vCPUs (Intel Xeon).", "Together these used 5.9 vCPU-minutes."]}}